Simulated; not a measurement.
{"formula": "Mg15V", "space_group": "P-6m2", "property": "magnetic ground state among collinear orders", "method": {"name": "r²SCAN", "program": "dft", "known_error": "On metals of V to Ni other than oxides and halides in our tests, it told rightly whether a magnet has a net moment or is an antiferromagnet in 82 of 96, made strong magnets' net moments 14% too large on average, and gave moments to 13 of 22 that have no magnetic order. Its competing phases and elements may have used any of our builds. Put on one zero, their energies agreed within 0.13 meV per atom in nine of ten, but about one magnetic run in fifty ended in another state."}, "notes": ["The moments are spins alone, and a site's is that within a sphere whose radius is about 0.4 of its atom's shortest bond.", "Plain r²SCAN's moments in the antiferromagnetic metals that we tested were about right where the measured ones are large, but 1 to 2 μB too high where those are about 2 μB or less. Plain r²SCAN also gives moments, small or large, to many metals that have no magnetic order."], "caution": "Some of these results are doubtful; see the notes after them.", "structure": {"cell": {"a": 6.329, "c": 10.149}, "sites": [["Mg", "1a", 0, 0, 0], ["Mg", "2h", "1/3", "2/3", 0.2485], ["Mg", "3j", 0.5008, 0.4992, 0], ["Mg", "3k", 0.4998, 0.5002, 0.5], ["Mg", "6n", 0.8361, 0.1639, 0.2554], ["V", "1b", 0, 0, 0.5]], "relaxed_in": "r²SCAN", "starting_structure": "a calculated one from the Alexandria database"}, "values": {"magnetic_order": "antiferromagnetic", "kind_of_order_is_decided_in_this_method": true, "net_moment_μB_per_formula_unit": 0.0, "site_moments_μB": {"V": [3.08, -3.08]}, "list_of_orders": [{"order": "the ground state's order (spins opposed in 2/3 of the V–V pairs at 6.34 Å and all at 10.13 Å)", "energy_meV_per_magnetic_atom": -158}, {"order": "spins opposed in 2/3 of the V–V pairs at 6.34 Å and none at 10.13 Å", "energy_meV_per_magnetic_atom": -123}, {"order": "spins opposed in none of the V–V pairs at 6.34 Å and all at 10.13 Å", "energy_meV_per_magnetic_atom": -7.2}, {"order": "parallel spins", "energy_meV_per_magnetic_atom": 0}]}, "ground_state": {"method": "r²SCAN", "program": "dft", "energy_above_hull_meV_per_atom": 42}, "notes_on_the_results": {"notes": ["By their coarse meshes of k-points, the list's energies can be several meV off.", "Spins are opposed in 2/3 of the V–V pairs at 6.33 Å. The spins form alternating (101) layers, 4.8 Å apart. With its spins parallel, the net moment is 3.87 μB per formula unit, which counts the spin outside the spheres too.", "This is the lowest state found from four collinear starts. The list's distances and energies, per V, are from rougher runs with fewer k-points, on the structure relaxed from parallel spins. With the two compared states relaxed and with the full k-points, this state lies 154 meV per V below parallel spins.", "By our own fit to the orders' energies, the V–V pairs at 6.34 Å favour opposed spins, yet this order has 1/3 of them parallel. So a non-collinear order, which this search leaves out, is likely to be lower.", "In its magnetic order, a distortion shifts atoms by up to 0.01 Å, which is averaged out in the structure that is given."]}}